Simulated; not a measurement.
{"formula": "VFe4Ni3", "space_group": "Immm", "property": "electric field gradients and quadrupole couplings", "method": {"name": "r²SCAN", "program": "our DFT code", "known_error": "In our tests on 74 crystals, none a known magnet or with a U, 83 quadrupole couplings lay typically 10% from the measured ones, but small ones can be far off, and in four salts with nearly degenerate d orbitals Fe's Mössbauer splittings were mostly 1.6 to 3 times too large."}, "notes": ["The gradients are for atoms at rest. Vzz is the tensor's principal value of largest size. A coupling is the size of eQVzz/h, for the isotope's tabulated quadrupole moment Q (Stone, IAEA, INDC(NDS)-0833, 2021). A site's number counts its element's sites in the structure's order.", "The gradients are those of the magnetic state, whose order, uneven filling of the orbitals or slight distortion can give a site a gradient or an asymmetry that the structure's symmetry forbids. Where it makes a site's atoms differ, the largest is given. An NQR line leaves out the hyperfine field of that order, which would split it.", "The remaining notes are on the crystal's structure and ground state.", "r²SCAN puts the magnetic metals Cr, Fe and Co too low in energy beside many of their compounds, so one that has been made can seem unstable, most of all where that element is among its competing phases.", "r²SCAN can give a metal moments that are too large, or that the real one lacks, and can choose the wrong order."], "caution": "Some of these results are doubtful; see the notes after them.", "structure": {"cell": {"a": 3.401, "b": 3.622, "c": 15.013}, "sites": [["V", "2a", 0, 0, 0], ["Fe", "4i", 0, 0, 0.2505], ["Fe", "4j", 0.5, 0, 0.1214], ["Ni", "2c", 0.5, 0.5, 0], ["Ni", "4j", 0.5, 0, 0.3781]], "relaxed_in": "r²SCAN", "starting_structure": "a calculated one from the Alexandria database"}, "values": {"sites": {"V": {"Vzz_1e21_V_per_m2": 0.07, "asymmetry": 0.37, "Vzz_axis": "along b", "isotope": "51V", "quadrupole_coupling_size_MHz": 0.094, "highest_NQR_line_MHz": 0.02}, "Fe1": {"Vzz_1e21_V_per_m2": 2.11, "asymmetry": 0.28}, "Fe2": {"Vzz_1e21_V_per_m2": -2.01, "asymmetry": 0.84}, "Ni1": {"Vzz_1e21_V_per_m2": -3.08, "asymmetry": 0.27, "isotope": "61Ni", "quadrupole_coupling_size_MHz": 12.1, "highest_NQR_line_MHz": 6.11}, "Ni2": {"Vzz_1e21_V_per_m2": 0.45, "asymmetry": 0.52, "isotope": "61Ni", "quadrupole_coupling_size_MHz": 1.75, "highest_NQR_line_MHz": 0.914}}}, "ground_state": {"method": "r²SCAN", "program": "our DFT code", "energy_above_hull_meV_per_atom": 46, "magnetic_order": "ferrimagnetic"}, "notes_on_the_results": {"notes": ["By Löwdin's projections, V's d orbitals hold 4.00 electrons, and dxy + dx²−y² − (dxz + dyz)/2 − dz² is +0.05, with z along the axis of Vzz. These counts move charge from anions to cations, so they compare only between sites with like neighbours, and to about 0.03 electron. A positive imbalance makes Vzz more positive, but uneven p orbitals, which aren't counted, often outweigh it.", "The gradient at Ni1 and Ni2 is less sure than the known error says. In our repeats of gradients over 0.3 × 10²¹ V/m² that passed our other checks, our DFT code's and VASP's sizes differed by over a quarter at 17 of 48 sites of Ni and 12 of 44 of Ir, against 4% of all others.", "At Fe1, Fe2, Ni1 and Ni2, a coarser mesh of k-points may change the gradient by up to a quarter, or by 0.04 × 10²¹ V/m² where it is small.", "Where the asymmetry is near 1, Vzz's sign and axis say little."]}, "run_times": {"this_property": ["Our DFT code, r²SCAN single point with electric field gradients, 2 runs (8 atoms, spin-polarised): 1.7 min (2,160 k-points) and 2.8 min (4,608 k-points) on 16 vCPUs (AMD EPYC).", "Our DFT code, r²SCAN single point (8 atoms, 1,125 k-points, spin-polarised): 51 s on 16 vCPUs (AMD EPYC).", "Together these used 85 vCPU-minutes."]}}